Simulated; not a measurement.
{"formula": "Na5Tm4Si4O16F", "space_group": "I-4", "property": "effective masses", "method": {"name": "r²SCAN without spin–orbit coupling or phonons, as the bare bands' conductivity masses, averaged over each edge's carriers at 300 K", "program": "Our DFT code and BoltzTraP2 26.3.1"}, "notes": ["A carrier's mass is the harmonic mean over directions.", "The distance to the next band is the least at one k-point, among the states within 0.1 eV of the edge.", "Real 4f levels, which are left out, can lie within the gap, and then take the place of a band edge.", "Coordinates of k are in the reciprocal axes of the conventional cell.", "The remaining notes are on the crystal's structure and ground state.", "Tm is calculated as trivalent, with its 4f electrons held in the core, so their moment and levels are left out. Its PAW file is pslibrary's, regenerated with an added f projector that was set by agreement with VASP.", "Tm's empty 4f level may really lie below the conduction band, and narrow the gap.", "The gap in r²SCAN is usually too narrow, unless a real 4f level lies inside it."], "caution": "Some of these results are doubtful; see the notes after them.", "values": {"electron_mass_mₑ": 0.5, "electron_masses_by_direction_mₑ": {"in the ab plane": 0.49, "along c": 0.52}, "electron_density_of_states_mass_mₑ": 0.49, "effective_density_of_conduction_states_at_300_K_per_cm3": 8.7e+18, "conduction_bottom_at": "Γ", "distance_to_the_next_conduction_band_eV": 1.16, "hole_mass_mₑ": 9.0, "hole_masses_by_direction_mₑ": {"in the ab plane": 20, "along c": 4.2}, "hole_density_of_states_mass_mₑ": 12, "effective_density_of_valence_states_at_300_K_per_cm3": 1e+21, "valence_top_at": "near k = (0, 0, 0.17)", "distance_to_the_next_valence_band_eV": 0.0}, "structure": {"cell": {"a": 11.402, "c": 5.354}, "sites": [["Na", "2a", 0, 0, 0], ["Na", "8g", 0.0894, 0.3949, 0.4917], ["Tm", "8g", 0.115, 0.8187, 0.4755], ["Si", "8g", 0.1045, 0.2468, 0.9883], ["O", "8g", 0.0329, 0.205, 0.7405], ["O", "8g", 0.0489, 0.1851, 0.2347], ["O", "8g", 0.1112, 0.3886, 0.0151], ["O", "8g", 0.204, 0.7617, 0.0724], ["F", "2b", 0, 0, 0.5]], "relaxed_in": "r²SCAN", "starting_structure": "a calculated one from the Materials Project"}, "ground_state": {"method": "r²SCAN", "program": "our DFT code", "energy_above_hull_meV_per_atom": 7, "magnetic_order_without_4f_moments": "none"}, "notes_on_the_results": {"on_the_method": {"known_error": "We have no test on bands as narrow as its holes', whose masses depend strongly on the functional, and whose real carriers often hop as small polarons."}}, "run_times": {"this_property": ["Our DFT code, r²SCAN single point with band energies, 5 runs (30 atoms, 24 k-points): from 12 s (bands at 28 k-points) to 63 s (bands at 320 k-points) on 16 vCPUs (AMD EPYC), summing to 3.8 min.", "Our DFT code, r²SCAN single point with band energies (30 atoms, 24 k-points, bands at 1 k-point): 16 s on 4 vCPUs (AMD EPYC).", "BoltzTraP2, band interpolation and Boltzmann transport (30 atoms, 9 bands, 297 irreducible k-points): 6 s on 4 vCPUs (Intel Xeon).", "Together these used 61 vCPU-minutes."]}}